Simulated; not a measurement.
{"formula": "Sr5Zr3F22", "space_group": "P2_12_12", "property": "second-order optical susceptibility", "method": {"name": "r²SCAN perturbation theory to third order, for the electrons at low frequency with the ions held", "program": "The DFT code, with our own scripts for the figures over directions", "known_error": "In our tests on 17 crystals with gaps over 1.5 eV in r²SCAN, a main entry was typically 15% from the one measured with infrared light and at worst 3 times it, in NaNO₂, and small entries were far rougher."}, "notes": ["The response has local fields but no excitons, and keeps r²SCAN's own gap, which is about 6.3 eV on its k-mesh, though a mesh can miss the band edges.", "d is half of χ⁽²⁾, in Voigt's notation with x, y and z along a, b and c. Symmetry, and Kleinman's at low frequency, gives the entries that aren't listed, and all change sign in the inverted crystal.", "A powder's d is Kurtz and Perry's root mean square over orientations, which ignores phase matching. The largest d is a size, without its sign.", "Miller's ratio is the powder's d over the cube of the mean linear susceptibility.", "The remaining notes are on the crystal's structure and ground state.", "The gap of a halide in r²SCAN is typically 25 to 35% too narrow, by our tests."], "values": {"powder_d_pm_per_V": 0.0, "largest_d_with_pump_and_harmonic_polarised_alike_pm_per_V": 0.0, "light_polarised_for_that_d": "at θ = 55° from z and φ = 45° from x", "d_pm_per_V": {"d14": 0.0}, "refractive_indices_for_light_polarised": {"along a": 1.577, "along b": 1.553, "along c": 1.542}, "miller_ratio_pm_per_V": 0.001}, "structure": {"cell": {"a": 7.643, "b": 10.334, "c": 10.256}, "sites": [["Sr", "2a", 0, 0, 0.0216], ["Sr", "2a", 0, 0, 0.461], ["Sr", "2b", 0, 0.5, 0.9371], ["Sr", "4c", 0.2358, 0.7058, 0.2529], ["Zr", "2b", 0, 0.5, 0.5386], ["Zr", "4c", 0.2463, 0.788, 0.7751], ["F", "4c", 0.0112, 0.7987, 0.8759], ["F", "4c", 0.0281, 0.3425, 0.1237], ["F", "4c", 0.0639, 0.158, 0.2923], ["F", "4c", 0.0672, 0.8471, 0.635], ["F", "4c", 0.088, 0.3895, 0.3702], ["F", "4c", 0.0906, 0.6104, 0.7073], ["F", "4c", 0.2121, 0.3916, 0.6005], ["F", "4c", 0.2139, 0.6069, 0.4735], ["F", "4c", 0.2163, 0.9832, 0.8313], ["F", "4c", 0.2369, 0.8873, 0.1143], ["F", "4c", 0.2409, 0.1541, 0.0737]], "relaxed_in": "r²SCAN", "starting_structure": "a measured one from the Crystallography Open Database"}, "ground_state": {"method": "r²SCAN", "program": "dft", "energy_above_hull_meV_per_atom": 0, "magnetic_order": "none"}, "run_times": {"this_property": ["r²SCAN DFPT Raman tensors and χ⁽²⁾ with their ground state (60 atoms, 2×2×2 k-mesh, 12-point k-mesh for the density and further k-points of its own for the field's response): 7.4 min on 16 vCPUs (Intel Xeon)."]}}